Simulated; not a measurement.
{"formula": "LiPuSnCl6", "space_group": "P-31c", "property": "effective masses", "method": {"name": "r²SCAN+rVV10 without spin–orbit coupling or phonons, as the bare bands' conductivity masses, averaged over each edge's carriers at 300 K", "program": "The DFT code and BoltzTraP2 26.3.1"}, "notes": ["A carrier's mass is the harmonic mean over directions.", "The distance to the next band is the least at one k-point, among the states within 0.1 eV of the edge.", "The masses are averaged over magnetic domains.", "A density-of-states mass is that of one band with both spins which would hold as many carriers.", "The moments are held in their order, which a real crystal may have lost at 300 K. Another order, even of nearly the same energy, can halve or double a heavy mass.", "Values are capped at 50 mₑ. A heavier mass is only rough, and the interpolation's noise can make it far too light.", "In reality an actinide's 5f bands are much changed by spin–orbit coupling and by correlation, which are left out, so the figures for any edge that is made of them are only a rough guide.", "The remaining notes are on the crystal's structure and ground state.", "A partly filled 5f shell has several states in r²SCAN, and a calculation can end in one that is up to 0.1 eV per atom above the lowest, with another gap and another ranking of the magnetic orders.", "r²SCAN puts the filled 5f levels of plutonium too high and the empty ones too low, so the real gap may be much wider than r²SCAN's, as it was by 1.5 to 2 eV in our tests of three dioxides.", "With spin–orbit coupling a gap in r²SCAN+rVV10 is usually too narrow, so it needn't be nearer the real one than the gap without.", "r²SCAN+rVV10 can choose the wrong magnetic order, or give one to a crystal that really has none."], "caution": "Some of these results are doubtful; see the notes after them.", "values": {"electron_mass_mₑ": 28, "electron_masses_by_direction_mₑ": {"in the ab plane": 26, "along c": 35}, "electron_density_of_states_mass_mₑ": 10, "effective_density_of_conduction_states_at_300_K_per_cm3": 8.1e+20, "conduction_bottom_at": "M", "distance_to_the_next_conduction_band_of_its_spin_eV": 0.0, "distance_to_the_conduction_bottom_of_the_other_spin_eV": 1.52, "hole_mass_mₑ": "over 50", "hole_masses_by_direction_mₑ": {"in the ab plane": "over 50", "along c": "over 50"}, "hole_density_of_states_mass_mₑ": 25, "effective_density_of_valence_states_at_300_K_per_cm3": 3.2e+21, "valence_top_at": "L", "distance_to_the_next_valence_band_of_its_spin_eV": 0.0, "distance_to_the_valence_top_of_the_other_spin_eV": 0.96}, "structure": {"cell": {"a": 6.741, "c": 12.185}, "sites": [["Li", "2c", "1/3", "2/3", 0.25], ["Pu", "2d", "2/3", "1/3", 0.25], ["Sn", "2b", 0, 0, 0], ["Cl", "12i", 0.0182, 0.3592, 0.129]], "relaxed_in": "r²SCAN+rVV10", "starting_structure": "a calculated one from the Alexandria database"}, "ground_state": {"method": "r²SCAN+rVV10", "program": "dft", "energy_above_hull_meV_per_atom": 62, "magnetic_order": "ferromagnetic", "kind_of_order_is_decided_in_this_method": false}, "notes_on_the_results": {"notes": ["The valence band comes within 0.02 eV of its top at M too.", "Holes, whose edge lies at L: 990 mₑ in the ab plane and 1800 along c, with a harmonic mean of 1200. Their band comes within 0.02 eV of that edge at M, where the gap counts as direct. Their density-of-states mass, that of one band with both spins which would hold as many carriers as all their valleys do, is 25.2 mₑ. At the edge's own wavevector, the next band of its spin lies 0.01 eV lower. Among the states within 0.1 eV of the edge, that vertical distance falls to zero. The other spin's edge lies about 0.96 eV lower.", "The gap of these bands, 1.08 eV, is well under HSE06's, 3.30, so their edges may be other states than the real ones, or have other shapes.", "The interpolation failed our checks on a uniform k-mesh of 108 points, so these masses are from one of 336, with any finer points near the band edges.", "The remaining notes are on the crystal's structure and ground state.", "The ground state's moments on plutonium are the spins alone, without the orbital moments that spin–orbit coupling brings. The real moments on plutonium, and their order, may be quite different, or they may vanish.", "The magnetic order is undecided, since the lowest states are too close to rank with confidence.", "A distortion to a lower symmetry strains the crystal by up to 0.5%, which is averaged out in the structure that is given."], "on_the_method": {"known_error": "We have no test on magnets or on bands as narrow as its electrons' and holes', whose masses depend strongly on the functional, and whose real carriers often hop as small polarons."}}, "run_times": {"this_property": ["r²SCAN+rVV10 single point with band energies, 11 runs (18 atoms, 96 k-points, spin-polarised): from 62 s (bands at 1 k-point) to 5.6 min (bands at 444 k-points) on 16 vCPUs, summing to 29 min.", "BoltzTraP2, band interpolation and Boltzmann transport, 2 runs (18 atoms, 10 bands): 4 s (77 irreducible k-points) and 10 s (577 irreducible k-points) on 4 vCPUs.", "Together these used 7.8 vCPU-hours."]}}